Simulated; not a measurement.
{"formula": "WMoSe2S2", "space_group": "P-6m2", "property": "point defect", "of": {"defect": "N on S's site"}, "method": {"name": "r²SCAN+rVV10 supercell at one k-point, searched from several starting structures in PBEsol, corrected for its size, and set against HSE06's band edges", "program": "VASP 6.6.1, with our DFT code for the band edges and the permittivity, and pydefect 0.10.1 for the correction", "known_error": "Twenty-four acceptors' levels were 0.26 eV from measured ones on average, and mostly too deep; formation energies were 0.5 eV off for Schottky and Frenkel pairs, nearly all in halides, and a like calculation of neutral oxygen vacancies was 0.8 eV off."}, "notes": ["Charges from +1 to −1 were calculated, in a supercell of 54 atoms whose images lie 9.7 Å apart. There, at one mean-value k-point, away from Γ, VASP relaxed seven defect structures with PBEsol, and then, with r²SCAN+rVV10, the best at each charge that the defect held. A relaxation stops, often at its first step in the second functional, once it is predicted to gain under 4 meV more in the first or 8 meV in the second, and that gain is counted. One that runs out of steps may have up to 50 meV left. The size correction (after Kumagai and Oba) uses a static permittivity of 6.1 to 14.9 by axis.", "N₂ is taken as no richer than at 1000 K and 1 bar, and all else is at 0 K.", "Only the nearest neighbours are listed, so longer bonds may be left out."], "caution": "The crystal's structure or ground state is in some doubt; see the notes after the results.", "structure": {"cell": {"a": 3.232, "c": 12.814}, "sites": [["W", "1a", 0, 0, 0], ["Mo", "1d", "1/3", "2/3", 0.5], ["Se", "2g", 0, 0, 0.3687], ["S", "2h", "1/3", "2/3", 0.1204]], "relaxed_in": "r²SCAN+rVV10", "starting_structure": "a calculated one from the Alexandria database"}, "values": {"host_band_gap_eV": 1.25, "stable_charges": [0, -1], "transition_levels": [{"charges": "0/-1", "above_valence_band_eV": 0.09, "below_conduction_band_eV": 1.17, "kind": "shallow acceptor"}], "formation_energy_with_fermi_level_at_valence_band_top_eV": {"0": 1.71, "-1": 1.79}, "formation_energy_with_fermi_level_in_mid_gap_eV": 1.17, "growth_for_these_energies": {"favours_the_defect": "most", "chemical_potentials_from_elements_at_0_K_eV": {"N": -1.03, "S": -1.36}, "in_equilibrium_with": ["the phases into which the crystal would decompose, in its place", "N₂ gas at 1000 K and 1 bar", "solid WS₂ from the Materials Project", "solid WN from OQMD"]}}, "ground_state": {"method": "r²SCAN+rVV10", "program": "our DFT code", "energy_above_hull_meV_per_atom": 13, "magnetic_order": "none"}, "notes_on_the_results": {"notes": ["Aligned by the mean electrostatic potential, HSE06's valence-band top lies 0.23 eV below r²SCAN+rVV10's, and its conduction-band bottom 0.10 eV above r²SCAN+rVV10's, whose gap is 0.93 eV with the supercell's settings. These values leave out spin–orbit coupling, which narrows the ground state's gap by 0.04 eV. Unless it is said below, a deep level stays put while those edges move, so its depth changes by that edge's shift.", "The level (0/−1) is shallow: no deeper state of its hole was found by a search that began in PBEsol, and a hydrogen-like model with a calculated band mass of 0.78 free-electron masses binds it by roughly 0.087 eV.", "At a charge of −1, it has 3 W at 2.04 Å, where S had 3 W at 2.42 Å, and lies 0.5 Å off the site.", "These energies put the crystal 13 meV per atom above its competing phases of other formulas, which is within the functional's error, so it is taken as level with them, which narrows the chemical potentials' range or fixes them.", "The remaining notes are on the crystal's structure and ground state.", "At its size, the gap in r²SCAN+rVV10 is typically 20 to 40% too narrow, by our tests, and can be under half the real one."]}, "run_times": {"this_property": ["Our DFT code, r²SCAN single point, 2 runs (6 atoms): 3 s (98 k-points) and 6 s (432 k-points) on 4 vCPUs (AMD EPYC).", "Our DFT code, r²SCAN single point with band energies, 3 runs (6 atoms): from 6 s (300 k-points, bands at 12 k-points) to 20 s (300 k-points, bands at 124 k-points) on 4 vCPUs, summing to 35 s.", "Our DFT code, HSE06 single point with band energies (6 atoms, 243 k-points, bands at 2 k-points): 54 s on 16 vCPUs (Intel Xeon).", "Our DFT code, HSE06 single point (6 atoms, 243 k-points): 59 s on 16 vCPUs (AMD EPYC).", "Our DFT code, r²SCAN DFPT Γ-point phonons, permittivity and Born charges with their ground state (6 atoms, 300 k-points, further k-points of its own for the field's response): 19 s on 16 vCPUs (AMD EPYC).", "pydefect, finite-size charge corrections, 6 runs: 2 to 3 s each on 4 vCPUs (AMD EPYC), summing to 15 s.", "Its runs, timed or not, include those on the perfect crystal, and any on an element, but not those behind its hull of competing phases."]}}